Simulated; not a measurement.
{"formula": "TlUCl6", "space_group": "C2/m", "property": "electric field gradients and quadrupole couplings", "method": {"name": "r²SCAN+rVV10", "program": "dft", "known_error": "In our tests on 74 crystals, none a known magnet or with a U, 83 quadrupole couplings lay typically 10% from the measured ones, but small ones can be far off, and in four salts with nearly degenerate d orbitals Fe's Mössbauer splittings were mostly 1.6 to 3 times too large."}, "notes": ["The gradients are for atoms at rest. Vzz is the tensor's principal value of largest size. A coupling is the size of eQVzz/h, for the isotope's tabulated quadrupole moment Q (Stone, IAEA, INDC(NDS)-0833, 2021). A site's number counts its element's sites in the structure's order.", "Spin–orbit coupling is left out, which can move the gradients at and beside Tl and U. In our tests it moved some heavy elements' by next to nothing, and Bi's in Bi₂Se₃ by over half.", "We haven't compared a gradient at Tl with measurement, so the known error doesn't cover it.", "The gradients are those of the magnetic state, whose order, uneven filling of the orbitals or slight distortion can give a site a gradient or an asymmetry that the structure's symmetry forbids. Where it makes a site's atoms differ, the largest is given. An NQR line leaves out the hyperfine field of that order, which would split it.", "The remaining notes are on the crystal's structure and ground state.", "A partly filled 5f shell has several states in r²SCAN, and a calculation can end in one that is up to 0.1 eV per atom above the lowest, with another gap and another ranking of the magnetic orders. In our tests against measurement, r²SCAN bound uranium's fluorides and chlorides too strongly, by 0.06 to 0.24 eV per atom, and most at its highest valences.", "The ground state's moments on uranium are the spins alone, without the orbital moments that spin–orbit coupling brings. The real moments on uranium, and their order, may be quite different, or they may vanish.", "r²SCAN puts the filled 5f levels of uranium too high and the empty ones too low, so the real gap may be much wider than r²SCAN's, as it was by 1.5 to 2 eV in our tests of three dioxides.", "With spin–orbit coupling a gap in r²SCAN+rVV10 is usually too narrow, so it needn't be nearer the real one than the gap without.", "r²SCAN+rVV10 can choose the wrong magnetic order, or give one to a crystal that really has none."], "caution": "The crystal's structure or ground state is in some doubt; see the notes after the results.", "structure": {"cell": {"a": 8.018, "b": 9.77, "c": 6.244, "beta": 103.91}, "sites": [["Tl", "2a", 0, 0, 0], ["U", "2d", 0, 0.5, 0.5], ["Cl", "4i", 0.2124, 0, 0.5973], ["Cl", "8j", 0.1117, 0.3194, 0.7872]], "relaxed_in": "r²SCAN+rVV10", "starting_structure": "a calculated one from the Alexandria database"}, "values": {"sites": {"Tl": {"Vzz_1e21_V_per_m2": -2.66, "asymmetry": 0.2}, "U": {"Vzz_1e21_V_per_m2": null}, "Cl1": {"Vzz_1e21_V_per_m2": 5.27, "asymmetry": 0.54, "Vzz_axis": "towards a neighbouring U", "isotope": "35Cl", "quadrupole_coupling_size_MHz": 10.4, "highest_NQR_line_MHz": 5.45}, "Cl2": {"Vzz_1e21_V_per_m2": 4.71, "asymmetry": 0.69, "Vzz_axis": "towards a neighbouring U", "isotope": "35Cl", "quadrupole_coupling_size_MHz": 9.31, "highest_NQR_line_MHz": 5.01}}}, "ground_state": {"method": "r²SCAN+rVV10", "program": "dft", "energy_above_hull_meV_per_atom": 0, "magnetic_order": "antiferromagnetic"}, "notes_on_the_results": {"notes": ["In 10²¹ V/m², Vzz comes out as −1.26 (asymmetry 0.04) at U. That isn't given as a value, since the f shell may be partly filled, and this calculation can't be relied on for which of its orbitals are filled.", "By Löwdin's projections, Cl1's p orbital along the axis of Vzz holds 1.67 electrons, and the two across it 1.80 each on average; Cl2's p orbital along the axis of Vzz holds 1.67 electrons, and the two across it 1.80 each on average. These counts move charge from anions to cations, so they compare only between sites with like neighbours, and to about 0.03 electron. In our tests an imbalance of under 0.2 electron followed the gradient poorly.", "The remaining notes are on the crystal's structure and ground state.", "The crystal's relaxation moved far from the starting structure.", "The crystal's strongest bonds, judged by their lengths, formed layers before its relaxation, and now form a three-dimensional network."]}, "run_times": {"this_property": ["r²SCAN+rVV10 single point with electric field gradients (16 atoms, 100 k-points, spin-polarised): 35 s on 16 vCPUs (Intel Xeon).", "r²SCAN+rVV10 single point (16 atoms, 100 k-points, spin-polarised): 18 s on 16 vCPUs (AMD EPYC).", "Together these used 14 vCPU-minutes."]}}